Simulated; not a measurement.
{"material": "Si₀.₂₁₈₇₅Ge₀.₆₈₇₅Sn₀.₀₉₃₇₅/Si₀.₄₆₈₇₅Ge₀.₄₀₆₂₅Sn₀.₁₂₅ on Ge(110)", "family": "junctions of silicon, germanium and tin", "design": {"substrate": "Ge", "face": "110", "first": "Si0.21875Ge0.6875Sn0.09375", "second": "Si0.46875Ge0.40625Sn0.125"}, "junction": "Si₀.₂₁₈₇₅Ge₀.₆₈₇₅Sn₀.₀₉₃₇₅/Si₀.₄₆₈₇₅Ge₀.₄₀₆₂₅Sn₀.₁₂₅ on Ge(110)", "substrate": "Ge", "face": "110", "method": "VASP. Each layer is strained to the substrate's lattice and relaxed in r²SCAN+rVV10. Its band edges are HSE06's, plus the shift that spin–orbit coupling gives the valence edge in r²SCAN. A superlattice of the two, relaxed in r²SCAN, lines them up. An alloy's conduction edge is the centre of its lowest unfolded valley. Its valence edge comes from the centre of its cell's three top levels, split again by the standard three-band formula, with its parents' calculated splitting under this strain and the cell's own strength of spin–orbit coupling.", "check_against_measurements": {"summary": "Against 19 measured junctions on (001), the barrier for holes missed by 0.10 eV on average, which passed narrowly. Most were measured by only one laboratory each, 17 have pure silicon as one side, and only three differ in tin, by up to 10%. The four barriers for electrons all join silicon to alloys with at most 35% germanium, so those in germanium-rich or tin alloys are unchecked, as are junctions of germanium with its tin alloys, the (110) face and the gaps.", "properties": {"barrier for holes": {"bar": "met", "least_change_taken_as_resolved": "0.2 eV"}, "barrier for electrons": {"bar": "missed, with only four measured junctions against the six needed, though those were 0.05 eV off on average", "least_change_taken_as_resolved": "0.2 eV"}}}, "limits": "The atoms are at rest and the interfaces abrupt. Each layer is taken as coherent and uniform, whether or not it could be grown so. This method's gaps are mostly too small, by up to about 0.3 eV in cubic III–V compounds, 0.5 in cubic II–VI ones and 0.9 in ZnO, so it can close a narrow gap that is really open. Against the centre of the top levels in cells of 256 atoms, in r²SCAN without spin–orbit coupling, an alloy's valence edge was mostly within 0.04 eV, but up to 0.12 too low in alloys of very unlike anions, whose highest, partly localised level lay up to 0.18 above it. The small cell also mixes the valleys, so the conduction edge can lie 0.3 eV above the cell's lowest level, and is then uncertain by about 0.1.", "definition": "A barrier is the step in energy that a carrier meets in passing from the first layer into the second, as the mean of the superlattice's two interfaces. For electrons it is the second layer's conduction edge less the first's, and for holes the first layer's valence edge less the second's.", "barriers_eV": {"HSE06": {"electrons": -0.126, "holes": 0.19}, "HSE06 with spin–orbit coupling": {"electrons": -0.126, "holes": 0.2}}, "alignment_as_calculated": "of type II, with electrons in the second layer and holes in the first, whose edges lie 0.59 eV apart, though its smaller barrier is near enough to zero for the method's error to change the type", "first_layer": {"material": "Si0.21875Ge0.6875Sn0.09375", "cell": "one special quasirandom structure of 32 atoms", "unstrained_a_by_Vegards_law_A": 5.685, "mean_strain_in_plane_percent": -0.62, "strain_along_growth_axis_percent": 0.3, "mean_tensile_stress_in_plane_GPa": -0.9, "mean_bond_lengths_A": {"Ge–Ge": 2.449, "Ge–Sn": 2.568, "Si–Ge": 2.412, "Si–Si": 2.388, "Si–Sn": 2.538, "Sn–Sn": 2.692}, "band_gap_eV": {"HSE06": 0.811, "HSE06 with spin–orbit coupling": 0.714}, "HSE06_valleys_above_conduction_edge_eV": {"Δ": [0.1, 0.1, 0.0], "L": [0.09, 0.1, 0.02, 0.01], "X": [0.18, 0.18, 0.09], "Γ": [0.42]}, "splitting_of_top_two_valence_bands_from_its_parents_under_this_strain_eV": 0.051, "small_cells_own_highest_level_above_the_valence_edge_eV": 0.032, "structure_before_relaxing": {"cell_A": [[7.99, 0.0, 0.0], [0.0, 11.3, 0.0], [0.0, 0.0, 8.07]], "symbols": ["Ge", "Ge", "Si", "Sn", "Ge", "Ge", "Ge", "Ge", "Ge", "Si", "Ge", "Si", "Si", "Sn", "Ge", "Si", "Ge", "Ge", "Ge", "Ge", "Ge", "Ge", "Ge", "Ge", "Sn", "Ge", "Si", "Si", "Ge", "Ge", "Ge", "Ge"], "positions_A": [[0.0, 0.0, 1.009], [0.0, 1.412, 3.026], [1.998, 2.825, 3.026], [1.998, 4.238, 1.009], [0.0, 0.0, 5.044], [0.0, 1.412, 7.061], [1.998, 2.825, 7.061], [1.998, 4.238, 5.044], [0.0, 5.65, 1.009], [0.0, 7.062, 3.026], [1.998, 8.475, 3.026], [1.998, 9.888, 1.009], [0.0, 5.65, 5.044], [0.0, 7.062, 7.061], [1.998, 8.475, 7.061], [1.998, 9.888, 5.044], [3.995, 0.0, 1.009], [3.995, 1.412, 3.026], [5.993, 2.825, 3.026], [5.993, 4.238, 1.009], [3.995, 0.0, 5.044], [3.995, 1.412, 7.061], [5.993, 2.825, 7.061], [5.993, 4.238, 5.044], [3.995, 5.65, 1.009], [3.995, 7.062, 3.026], [5.993, 8.475, 3.026], [5.993, 9.888, 1.009], [3.995, 5.65, 5.044], [3.995, 7.062, 7.061], [5.993, 8.475, 7.061], [5.993, 9.888, 5.044]]}, "structure_after_relaxing": {"cell_A": [[7.99, 0.0, 0.0], [0.0, 11.3, 0.0], [0.0, 0.0, 8.064]], "symbols": ["Ge", "Ge", "Si", "Sn", "Ge", "Ge", "Ge", "Ge", "Ge", "Si", "Ge", "Si", "Si", "Sn", "Ge", "Si", "Ge", "Ge", "Ge", "Ge", "Ge", "Ge", "Ge", "Ge", "Sn", "Ge", "Si", "Si", "Ge", "Ge", "Ge", "Ge"], "positions_A": [[0.003, -0.041, 1.02], [0.019, 1.367, 3.057], [1.999, 2.705, 3.126], [1.926, 4.12, 1.048], [0.014, -0.043, 5.034], [-0.01, 1.339, 7.028], [1.979, 2.739, 6.942], [1.982, 4.222, 4.978], [-0.086, 5.679, 1.144], [-0.042, 7.093, 3.068], [1.95, 8.519, 3.044], [2.005, 9.898, 1.027], [-0.001, 5.609, 4.915], [-0.007, 7.056, 7.027], [2.053, 8.619, 7.04], [1.994, 9.921, 5.025], [3.995, -0.027, 1.04], [3.982, 1.389, 3.046], [5.996, 2.776, 3.045], [6.056, 4.143, 1.028], [3.987, -0.031, 5.016], [4.012, 1.367, 7.04], [6.021, 2.805, 7.034], [6.01, 4.243, 5.015], [4.068, 5.748, 1.005], [4.028, 7.203, 3.117], [6.032, 8.515, 3.036], [5.987, 9.884, 1.058], [3.997, 5.677, 5.022], [3.999, 7.185, 6.948], [5.935, 8.616, 7.056], [6.003, 9.903, 4.994]]}}, "second_layer": {"material": "Si0.46875Ge0.40625Sn0.125", "cell": "one special quasirandom structure of 32 atoms", "unstrained_a_by_Vegards_law_A": 5.658, "mean_strain_in_plane_percent": -0.14, "strain_along_growth_axis_percent": -0.14, "mean_tensile_stress_in_plane_GPa": -0.1, "mean_bond_lengths_A": {"Ge–Ge": 2.457, "Ge–Sn": 2.577, "Si–Ge": 2.413, "Si–Si": 2.373, "Si–Sn": 2.556, "Sn–Sn": 2.699}, "band_gap_eV": {"HSE06": 0.874, "HSE06 with spin–orbit coupling": 0.789}, "HSE06_valleys_above_conduction_edge_eV": {"Δ": [0.08, 0.1, 0.0], "X": [0.15, 0.16, 0.04], "L": [0.31, 0.32, 0.3, 0.34], "Γ": [1.01]}, "splitting_of_top_two_valence_bands_from_its_parents_under_this_strain_eV": 0.013, "small_cells_own_highest_level_above_the_valence_edge_eV": 0.049, "structure_before_relaxing": {"cell_A": [[7.99, 0.0, 0.0], [0.0, 11.3, 0.0], [0.0, 0.0, 8.008]], "symbols": ["Si", "Si", "Ge", "Si", "Ge", "Si", "Ge", "Ge", "Ge", "Si", "Ge", "Ge", "Ge", "Si", "Si", "Si", "Si", "Sn", "Ge", "Ge", "Si", "Si", "Sn", "Sn", "Si", "Ge", "Si", "Si", "Ge", "Ge", "Si", "Sn"], "positions_A": [[0.0, 0.0, 1.001], [0.0, 1.412, 3.003], [1.998, 2.825, 3.003], [1.998, 4.238, 1.001], [0.0, 0.0, 5.005], [0.0, 1.412, 7.007], [1.998, 2.825, 7.007], [1.998, 4.238, 5.005], [0.0, 5.65, 1.001], [0.0, 7.062, 3.003], [1.998, 8.475, 3.003], [1.998, 9.888, 1.001], [0.0, 5.65, 5.005], [0.0, 7.062, 7.007], [1.998, 8.475, 7.007], [1.998, 9.888, 5.005], [3.995, 0.0, 1.001], [3.995, 1.412, 3.003], [5.993, 2.825, 3.003], [5.993, 4.238, 1.001], [3.995, 0.0, 5.005], [3.995, 1.412, 7.007], [5.993, 2.825, 7.007], [5.993, 4.238, 5.005], [3.995, 5.65, 1.001], [3.995, 7.062, 3.003], [5.993, 8.475, 3.003], [5.993, 9.888, 1.001], [3.995, 5.65, 5.005], [3.995, 7.062, 7.007], [5.993, 8.475, 7.007], [5.993, 9.888, 5.005]]}, "structure_after_relaxing": {"cell_A": [[7.99, 0.0, 0.0], [0.0, 11.3, 0.0], [0.0, 0.0, 7.99]], "symbols": ["Si", "Si", "Ge", "Si", "Ge", "Si", "Ge", "Ge", "Ge", "Si", "Ge", "Ge", "Ge", "Si", "Si", "Si", "Si", "Sn", "Ge", "Ge", "Si", "Si", "Sn", "Sn", "Si", "Ge", "Si", "Si", "Ge", "Ge", "Si", "Sn"], "positions_A": [[0.016, -0.041, 0.999], [0.052, 1.393, 2.923], [1.898, 2.92, 2.946], [2.003, 4.281, 0.987], [0.129, 0.068, 4.975], [0.118, 1.31, 7.047], [1.993, 2.809, 7.055], [1.967, 4.266, 5.016], [0.063, 5.712, 0.99], [0.018, 7.125, 2.961], [1.972, 8.519, 3.001], [1.976, 9.866, 0.973], [0.093, 5.841, 5.004], [0.031, 7.126, 7.03], [1.955, 8.493, 6.996], [1.988, 9.845, 5.026], [3.995, -0.156, 0.902], [3.966, 1.358, 2.968], [6.116, 2.794, 2.897], [5.991, 4.349, 1.046], [3.852, -0.053, 5.103], [3.859, 1.268, 7.033], [5.975, 2.676, 7.078], [6.026, 4.319, 4.937], [3.942, 5.642, 1.011], [3.968, 7.096, 2.932], [6.01, 8.422, 2.869], [6.023, 9.859, 0.974], [3.905, 5.756, 4.985], [3.96, 7.096, 7.057], [6.031, 8.393, 7.115], [5.992, 9.849, 5.011]]}}, "superlattice_before_relaxing": {"cell_A": [[7.99, 0.0, 0.0], [0.0, 11.3, 0.0], [0.0, 0.0, 32.109]], "symbols": ["Ge", "Ge", "Si", "Sn", "Ge", "Ge", "Ge", "Ge", "Ge", "Si", "Ge", "Si", "Si", "Sn", "Ge", "Si", "Ge", "Ge", "Ge", "Ge", "Ge", "Ge", "Ge", "Ge", "Sn", "Ge", "Si", "Si", "Ge", "Ge", "Ge", "Ge", "Ge", "Ge", "Si", "Sn", "Ge", "Ge", "Ge", "Ge", "Ge", "Si", "Ge", "Si", "Si", "Sn", "Ge", "Si", "Ge", "Ge", "Ge", "Ge", "Ge", "Ge", "Ge", "Ge", "Sn", "Ge", "Si", "Si", "Ge", "Ge", "Ge", "Ge", "Si", "Si", "Ge", "Si", "Ge", "Si", "Ge", "Ge", "Ge", "Si", "Ge", "Ge", "Ge", "Si", "Si", "Si", "Si", "Sn", "Ge", "Ge", "Si", "Si", "Sn", "Sn", "Si", "Ge", "Si", "Si", "Ge", "Ge", "Si", "Sn", "Si", "Si", "Ge", "Si", "Ge", "Si", "Ge", "Ge", "Ge", "Si", "Ge", "Ge", "Ge", "Si", "Si", "Si", "Si", "Sn", "Ge", "Ge", "Si", "Si", "Sn", "Sn", "Si", "Ge", "Si", "Si", "Ge", "Ge", "Si", "Sn"], "positions_A": [[0.003, 11.259, 1.02], [0.019, 1.367, 3.057], [1.999, 2.705, 3.126], [1.926, 4.12, 1.048], [0.014, 11.257, 5.034], [7.98, 1.339, 7.028], [1.979, 2.739, 6.942], [1.982, 4.222, 4.978], [7.904, 5.679, 1.144], [7.948, 7.093, 3.068], [1.95, 8.519, 3.044], [2.005, 9.898, 1.027], [7.989, 5.609, 4.915], [7.984, 7.056, 7.027], [2.053, 8.619, 7.04], [1.994, 9.921, 5.025], [3.995, 11.273, 1.04], [3.982, 1.389, 3.046], [5.996, 2.776, 3.045], [6.056, 4.143, 1.028], [3.987, 11.269, 5.016], [4.012, 1.367, 7.04], [6.021, 2.805, 7.034], [6.01, 4.243, 5.015], [4.068, 5.748, 1.005], [4.028, 7.203, 3.117], [6.032, 8.515, 3.036], [5.987, 9.884, 1.058], [3.997, 5.677, 5.022], [3.999, 7.185, 6.948], [5.935, 8.616, 7.056], [6.003, 9.903, 4.994], [0.003, 11.259, 9.084], [0.019, 1.367, 11.121], [1.999, 2.705, 11.19], [1.926, 4.12, 9.112], [0.014, 11.257, 13.098], [7.98, 1.339, 15.092], [1.979, 2.739, 15.006], [1.982, 4.222, 13.042], [7.904, 5.679, 9.208], [7.948, 7.093, 11.132], [1.95, 8.519, 11.108], [2.005, 9.898, 9.091], [7.989, 5.609, 12.979], [7.984, 7.056, 15.09], [2.053, 8.619, 15.104], [1.994, 9.921, 13.089], [3.995, 11.273, 9.104], [3.982, 1.389, 11.11], [5.996, 2.776, 11.109], [6.056, 4.143, 9.092], [3.987, 11.269, 13.08], [4.012, 1.367, 15.104], [6.021, 2.805, 15.098], [6.01, 4.243, 13.079], [4.068, 5.748, 9.069], [4.028, 7.203, 11.181], [6.032, 8.515, 11.1], [5.987, 9.884, 9.122], [3.997, 5.677, 13.085], [3.999, 7.185, 15.012], [5.935, 8.616, 15.12], [6.003, 9.903, 13.058], [0.016, 11.259, 17.127], [0.052, 1.393, 19.051], [1.898, 2.92, 19.074], [2.003, 4.281, 17.114], [0.129, 0.068, 21.103], [0.118, 1.31, 23.175], [1.993, 2.809, 23.183], [1.967, 4.266, 21.143], [0.063, 5.712, 17.118], [0.018, 7.125, 19.089], [1.972, 8.519, 19.128], [1.976, 9.866, 17.101], [0.093, 5.841, 21.132], [0.031, 7.126, 23.158], [1.955, 8.493, 23.124], [1.988, 9.845, 21.153], [3.995, 11.144, 17.03], [3.966, 1.358, 19.096], [6.116, 2.794, 19.024], [5.991, 4.349, 17.173], [3.852, 11.247, 21.231], [3.859, 1.268, 23.161], [5.975, 2.676, 23.206], [6.026, 4.319, 21.065], [3.942, 5.642, 17.139], [3.968, 7.096, 19.06], [6.01, 8.422, 18.996], [6.023, 9.859, 17.102], [3.905, 5.756, 21.113], [3.96, 7.096, 23.184], [6.031, 8.393, 23.243], [5.992, 9.849, 21.139], [0.016, 11.259, 25.117], [0.052, 1.393, 27.041], [1.898, 2.92, 27.064], [2.003, 4.281, 25.105], [0.129, 0.068, 29.093], [0.118, 1.31, 31.165], [1.993, 2.809, 31.174], [1.967, 4.266, 29.134], [0.063, 5.712, 25.108], [0.018, 7.125, 27.079], [1.972, 8.519, 27.119], [1.976, 9.866, 25.091], [0.093, 5.841, 29.123], [0.031, 7.126, 31.148], [1.955, 8.493, 31.114], [1.988, 9.845, 29.144], [3.995, 11.144, 25.02], [3.966, 1.358, 27.087], [6.116, 2.794, 27.015], [5.991, 4.349, 25.164], [3.852, 11.247, 29.222], [3.859, 1.268, 31.151], [5.975, 2.676, 31.196], [6.026, 4.319, 29.055], [3.942, 5.642, 25.129], [3.968, 7.096, 27.051], [6.01, 8.422, 26.987], [6.023, 9.859, 25.092], [3.905, 5.756, 29.104], [3.96, 7.096, 31.175], [6.031, 8.393, 31.233], [5.992, 9.849, 29.129]]}, "superlattice_after_relaxing": {"cell_A": [[7.99, 0.0, 0.0], [0.0, 11.3, 0.0], [0.0, 0.0, 32.109]], "symbols": ["Ge", "Ge", "Si", "Sn", "Ge", "Ge", "Ge", "Ge", "Ge", "Si", "Ge", "Si", "Si", "Sn", "Ge", "Si", "Ge", "Ge", "Ge", "Ge", "Ge", "Ge", "Ge", "Ge", "Sn", "Ge", "Si", "Si", "Ge", "Ge", "Ge", "Ge", "Ge", "Ge", "Si", "Sn", "Ge", "Ge", "Ge", "Ge", "Ge", "Si", "Ge", "Si", "Si", "Sn", "Ge", "Si", "Ge", "Ge", "Ge", "Ge", "Ge", "Ge", "Ge", "Ge", "Sn", "Ge", "Si", "Si", "Ge", "Ge", "Ge", "Ge", "Si", "Si", "Ge", "Si", "Ge", "Si", "Ge", "Ge", "Ge", "Si", "Ge", "Ge", "Ge", "Si", "Si", "Si", "Si", "Sn", "Ge", "Ge", "Si", "Si", "Sn", "Sn", "Si", "Ge", "Si", "Si", "Ge", "Ge", "Si", "Sn", "Si", "Si", "Ge", "Si", "Ge", "Si", "Ge", "Ge", "Ge", "Si", "Ge", "Ge", "Ge", "Si", "Si", "Si", "Si", "Sn", "Ge", "Ge", "Si", "Si", "Sn", "Sn", "Si", "Ge", "Si", "Si", "Ge", "Ge", "Si", "Sn"], "positions_A": [[0.033, 11.208, 1.005], [0.017, 1.354, 3.042], [1.991, 2.702, 3.12], [1.901, 4.126, 1.038], [0.013, 11.262, 5.044], [7.983, 1.338, 7.053], [1.98, 2.744, 6.978], [1.985, 4.206, 4.992], [7.947, 5.791, 1.032], [7.955, 7.086, 3.057], [1.947, 8.495, 3.101], [1.986, 9.808, 1.068], [7.988, 5.586, 4.897], [7.99, 7.049, 7.006], [2.056, 8.617, 7.045], [1.998, 9.933, 5.042], [3.96, 11.19, 1.046], [3.987, 1.386, 3.015], [6.01, 2.794, 3.099], [6.092, 4.244, 1.156], [3.989, 11.287, 5.013], [4.012, 1.369, 7.05], [6.022, 2.801, 7.077], [6.012, 4.225, 5.075], [4.042, 5.755, 1.009], [4.028, 7.194, 3.14], [6.037, 8.509, 3.066], [6.001, 9.834, 1.067], [4.003, 5.663, 5.046], [3.998, 7.172, 6.98], [5.937, 8.607, 7.071], [5.999, 9.904, 5.015], [0.008, 11.246, 9.106], [0.021, 1.334, 11.165], [1.997, 2.685, 11.243], [1.925, 4.117, 9.165], [0.027, 11.265, 13.193], [7.991, 1.42, 15.178], [1.998, 2.86, 15.173], [1.988, 4.212, 13.095], [7.906, 5.688, 9.205], [7.95, 7.101, 11.132], [1.948, 8.528, 11.11], [2.007, 9.887, 9.093], [7.993, 5.592, 12.956], [7.993, 7.028, 15.063], [2.078, 8.539, 15.056], [2.009, 9.909, 13.096], [3.993, 11.262, 9.102], [3.982, 1.377, 11.105], [6.002, 2.752, 11.103], [6.061, 4.145, 9.115], [3.977, 11.289, 13.093], [4.006, 1.409, 15.109], [6.004, 2.853, 15.057], [6.011, 4.238, 13.035], [4.068, 5.753, 9.127], [4.03, 7.219, 11.246], [6.037, 8.533, 11.124], [5.989, 9.877, 9.135], [4.002, 5.666, 13.138], [3.993, 7.038, 15.18], [5.918, 8.54, 15.129], [5.99, 9.899, 13.105], [-0.014, 11.303, 17.133], [0.058, 1.391, 19.063], [1.906, 2.914, 19.08], [2.016, 4.272, 17.128], [0.134, 0.059, 21.096], [0.116, 1.312, 23.151], [1.993, 2.808, 23.153], [1.962, 4.281, 21.128], [0.035, 5.613, 17.226], [0.017, 7.136, 19.09], [1.978, 8.546, 19.066], [1.998, 9.954, 17.049], [0.095, 5.866, 21.139], [0.026, 7.132, 23.17], [1.952, 8.495, 23.117], [1.984, 9.828, 21.134], [4.03, 11.233, 17.023], [3.957, 1.351, 19.137], [6.105, 2.758, 18.966], [5.975, 4.254, 17.062], [3.848, 11.222, 21.245], [3.863, 1.27, 23.156], [5.978, 2.691, 23.151], [6.029, 4.337, 20.987], [3.962, 5.626, 17.135], [3.974, 7.104, 19.032], [6.009, 8.429, 18.96], [6.007, 9.912, 17.098], [3.902, 5.772, 21.085], [3.962, 7.105, 23.156], [6.03, 8.402, 23.23], [5.996, 9.844, 21.116], [0.009, 11.272, 25.093], [0.046, 1.422, 26.996], [1.896, 2.939, 27.019], [2.004, 4.284, 25.061], [0.115, 0.058, 28.997], [0.105, 1.231, 31.077], [1.972, 2.692, 31.005], [1.956, 4.278, 29.085], [0.06, 5.705, 25.104], [0.016, 7.117, 27.075], [1.974, 8.51, 27.113], [1.974, 9.878, 25.087], [0.086, 5.862, 29.142], [0.01, 7.165, 31.168], [1.935, 8.563, 31.151], [1.967, 9.857, 29.135], [3.996, 11.159, 25.028], [3.961, 1.37, 27.102], [6.106, 2.819, 27.027], [5.984, 4.344, 25.141], [3.858, 11.224, 29.22], [3.868, 1.235, 31.151], [5.997, 2.639, 31.244], [6.025, 4.324, 29.108], [3.939, 5.64, 25.078], [3.968, 7.083, 26.991], [6.007, 8.405, 26.961], [6.02, 9.867, 25.082], [3.902, 5.768, 29.048], [3.962, 7.242, 31.006], [6.033, 8.472, 31.229], [6.001, 9.854, 29.083]]}, "run_times": ["r²SCAN+rVV10 relaxation of a strained layer in VASP, 2 runs (32 atoms): 1,694 to 2,344 s each on 16 vCPUs (AMD EPYC).", "r²SCAN and HSE06 levels of a strained layer in VASP, 2 runs (32 atoms): 1,448 to 3,692 s each on 16 vCPUs (Intel Xeon).", "r²SCAN levels of a strained layer, without and with spin–orbit coupling, in VASP, 2 runs (32 atoms): 743 to 906 s each on 16 vCPUs (AMD EPYC).", "r²SCAN relaxation of the superlattice in VASP (128 atoms): 2,094 s on 60 vCPUs (AMD EPYC)."]}